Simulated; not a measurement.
{"formula": "Ca6Co5O15", "space_group": "C2", "property": "effective masses", "method": {"name": "r²SCAN+U without spin–orbit coupling or phonons, as the bare bands' conductivity masses, averaged over each edge's carriers at 300 K", "program": "The DFT code and BoltzTraP2 26.3.1"}, "notes": ["A carrier's mass is the harmonic mean over directions.", "The distance to the next band is the least at one k-point, among the states within 0.1 eV of the edge.", "A density-of-states mass is that of one band with both spins which would hold as many carriers.", "The moments are held in their order, which a real crystal may have lost at 300 K. Another order, even of nearly the same energy, can halve or double a heavy mass.", "Values are capped at 50 mₑ. A heavier mass is only rough, and the interpolation's noise can make it far too light.", "These masses can depend strongly on the U, and with the same U two codes differed by a quarter in one of our tests. Real carriers in such a crystal may hop as small polarons, which are left out.", "Coordinates of k are in the reciprocal axes of the conventional cell.", "The remaining notes are on the crystal's structure and ground state.", "In our tests on oxides, the gap in r²SCAN with a U missed measured ones by 0.5 eV on average, and was about as often too wide as too narrow.", "r²SCAN+U can choose the wrong magnetic order, or give one to a crystal that really has none.", "With a U, an order of the d orbitals can distort a crystal far more than it really does."], "caution": "Some of these results are doubtful; see the notes after them.", "structure": {"cell": {"a": 9.75, "b": 9.067, "c": 6.657, "beta": 95.07}, "sites": [["Ca", "2a", 0, 0, 0], ["Ca", "2b", 0, 0.8336, 0.5], ["Ca", "4c", 0.1503, 0.2978, 0.809], ["Ca", "4c", 0.1806, 0.4646, 0.3554], ["Co", "2a", 0, 0.6395, 0], ["Co", "4c", 0.0994, 0.1443, 0.4], ["Co", "4c", 0.202, 0.6432, 0.8017], ["O", "2b", 0, 0.3052, 0.5], ["O", "4c", 0.0388, 0.5289, 0.7813], ["O", "4c", 0.0737, 0.7903, 0.8432], ["O", "4c", 0.08, 0.0628, 0.6605], ["O", "4c", 0.1224, 0.2378, 0.1479], ["O", "4c", 0.1917, 0.6127, 0.0712], ["O", "4c", 0.194, 0.9846, 0.2818], ["O", "4c", 0.2156, 0.7125, 0.5341]], "relaxed_in": "r²SCAN+U (U = 2.3 eV on Co)", "starting_structure": "a guess, made by putting other elements into another crystal's structure, and relaxing or resizing it with learned potentials"}, "values": {"electron_mass_mₑ": 32, "electron_masses_by_direction_mₑ": {"at 4° from [10−1]": 22, "along b": 37, "at 26° from [101]": 48}, "electron_density_of_states_mass_mₑ": 8.7, "effective_density_of_conduction_states_at_300_K_per_cm3": 6.4e+20, "conduction_bottom_at": "zone-boundary point k = (1, 0, 0)", "distance_to_the_next_conduction_band_of_its_spin_eV": 0.0, "distance_to_the_conduction_bottom_of_the_other_spin_eV": 0.24, "hole_mass_mₑ": 18, "hole_masses_by_direction_mₑ": {"at 15° from the normal to the ab plane": 12, "at 15° from a": 15, "along b": "over 50"}, "hole_density_of_states_mass_mₑ": 16, "effective_density_of_valence_states_at_300_K_per_cm3": 1.6e+21, "valence_top_at": "near k = (0.35, 0.26, 0.36)", "distance_to_the_next_valence_band_of_its_spin_eV": 0.0, "distance_to_the_valence_top_of_the_other_spin_eV": 0.02}, "ground_state": {"method": "r²SCAN+U", "program": "dft", "energy_above_hull_meV_per_atom": 35, "magnetic_order": "ferrimagnetic", "kind_of_order_is_decided_in_this_method": false}, "notes_on_the_results": {"notes": ["Holes, whose edge lies at a point near k = (0.35, 0.26, 0.36): 11.9 mₑ at 15° from the normal to the ab plane, 14.7 at 15° from a and 89 along b, with a harmonic mean of 18.3. Their density-of-states mass, that of one band with both spins which would hold as many carriers as all their valleys do, is 16.0 mₑ. At the edge's own wavevector, the next band of its spin lies 0.17 eV lower. Among the states within 0.1 eV of the edge, that vertical distance falls to zero. The other spin's edge lies about 0.02 eV lower.", "The gap of these bands, 1.39 eV, is well under HSE06's, 2.57, but HSE06 can overstate the gaps of such compounds, so either may be the nearer.", "The remaining notes are on the crystal's structure and ground state.", "The crystal's relaxation began in space group R32 with 26 atoms in the primitive cell, and didn't keep that symmetry.", "The magnetic order is undecided, since the lowest states are too close to rank with confidence."], "on_the_method": {"known_error": "We have no test on magnets or on bands as narrow as its electrons' and holes', whose masses depend strongly on the functional and the U, and whose real carriers often hop as small polarons."}}, "run_times": {"this_property": ["r²SCAN+U single point with band energies, 6 runs (26 atoms, 128 k-points, spin-polarised): from 38 s (bands at 1 k-point) to 3.7 min (bands at 320 k-points) on 16 vCPUs (AMD EPYC), summing to 12 min.", "BoltzTraP2, band interpolation and Boltzmann transport (26 atoms, 15 bands, 326 irreducible k-points): 8 s on 4 vCPUs (AMD EPYC).", "Together these used 3.2 vCPU-hours."]}}